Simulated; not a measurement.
{"formula": "C9H12F9OP", "space_group": "R3c", "property": "Bader charges", "method": {"name": "r²SCAN+rVV10, with Bader's analysis of the density", "program": "our DFT code", "known_error": "In our tests on over 100 crystals, our DFT code's and VASP's mean charges of an element differed by 0.01 e in the median, and by about 0.3 e at most, in perchlorates, where our DFT code's match a calculation with all the electrons."}, "notes": ["Sites are numbered by element in the order of the structure's list, and are given only where an element's atoms differ by 0.05 e or more.", "A Bader charge is not an oxidation state: in a salt it's usually smaller, and in an alloy it also counts how the atoms share the space.", "Our own script averages the atoms' charges, and gives any maximum of the density on a bond between two like atoms of a non-metal or metalloid to those atoms.", "The remaining notes are on the crystal's structure and ground state.", "In a crystal of molecules, the gap in r²SCAN+rVV10 was typically 35 to 45% narrower than by G₀W₀ in our tests."], "caution": "The crystal's structure or ground state is in some doubt; see the notes after the results.", "values": {"mean_charges_e": {"C": 0.39, "H": 0.08, "P": 3.19, "O": -1.53, "F": -0.68}, "charges_of_unlike_sites_e": {"C1": -0.69, "C2": 1.81, "C3": 0.05, "H1": 0.11, "H2": 0.06, "H3": 0.08, "H4": 0.07}, "mean_basin_volumes_Å3": {"C": 7.3, "H": 6.1, "P": 4.9, "O": 19.0, "F": 15.2}}, "structure": {"cell": {"a": 14.804, "c": 9.759}, "sites": [["C", "18b", 0.0058, 0.115, 0], ["C", "18b", 0.0244, 0.447, 0.6531], ["C", "18b", 0.0844, 0.2138, 0.9253], ["H", "18b", 0.024, 0.1162, 0.1087], ["H", "18b", 0.0624, 0.2257, 0.4305], ["H", "18b", 0.0642, 0.2113, 0.8172], ["H", "18b", 0.1777, 0.0721, 0.993], ["P", "6a", 0, 0, 0.4269], ["O", "6a", 0, 0, 0.2737], ["F", "18b", 0.0125, 0.4622, 0.7871], ["F", "18b", 0.0263, 0.3569, 0.6462], ["F", "18b", 0.1606, 0.3971, 0.9227]], "relaxed_in": "r²SCAN+rVV10", "starting_structure": "a measured one from the Crystallography Open Database"}, "ground_state": {"method": "r²SCAN+rVV10", "program": "our DFT code", "energy_above_hull_meV_per_atom": 212, "magnetic_order": "none"}, "notes_on_the_results": {"notes": ["The basins leave out 3% of the cell, where the density is under 0.001 electrons per bohr³.", "The remaining notes are on the crystal's structure and ground state.", "The crystal's relaxation moved far from the starting structure.", "Its volume ends 10% smaller than in the measured structure from which it began. The calculation leaves out thermal and zero-point expansion."]}, "run_times": {"this_property": ["Our DFT code, r²SCAN+rVV10 single point with Bader charges (64 atoms, 4×4×4 k-mesh): 39 s on 16 vCPUs (Intel Xeon)."]}}